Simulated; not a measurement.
{"material": "amorphous SiO₂/largely crystalline HfO₂ with an oxide layer of 50% Dy and 50% Nd", "family": "dipole layers between amorphous silica and largely crystalline hafnia", "design": {"dopant": "Dy", "codopant": "Nd", "share": 50}, "added_cations_1e14_per_cm2": {"Dy": 3.63, "Nd": 3.63}, "method": "Learned potentials made this structure. NEP89 quenched the two films, and PET-MAD relaxed them, and then, with every mass set to 25 u, melted the middle of the stack at 5000 K, held it at 3200 K for 4.5 ps, cooled it to 1400 K in 9 ps and then to 100 K, and relaxed it. r²SCAN in our DFT code at 500 eV (PAW, Γ point, dipole correction) then relaxed it for up to 12 steps, towards 0.12 eV/Å. Atoms tagged 0 stayed where the potentials put them, and those tagged 2 moved as one body. The undoped stacks' and crystalline oxides' values were calculated beforehand in our DFT code, with the same PAW files. A threshold shift is the vacuum step of a blank, which is the same stack with a layer of HfO₂, less this stack's. The learned potential is poor for open 4f shells, so it melted Y in place of Dy, and only the DFT relaxation tells the two apart. There Dy is trivalent, with its 4f electrons held in the core, so their levels are left out of the gap. The learned potential is poor for open 4f shells, so it melted La in place of Nd, and only the DFT relaxation tells the two apart. There Nd is trivalent, with its 4f electrons held in the core, so their levels are left out of the gap.", "check_against_measurements": "This method missed its check: for six elements, differences between mean shifts were 0.32 V off, where 0.25 was allowed and predicting no change gives 0.44. That supports a large change's direction, and not its size. The other quantities are unchecked. Measured with Dy alone, in other stacks: about −0.25 V from a 1 nm cap, of which an unknown share reached the interface (Van Elshocht et al., Journal of Vacuum Science and Technology B 27, 209, 2009). No measured shift was compared for Nd.", "limits": "There is no silicon channel, gate metal or fixed charge, and the layer was put at the interface by hand. The potentials have no explicit long-range electrostatics. PET-MAD's energies favour large dipoles more than r²SCAN's do, so it probably exaggerates differences between layers. The slab's free faces can set its gap. The melt's height is fixed by an assumed volume for each oxide, which the added thickness mostly repeats.", "note": "This is one small glass. Its step scatters from glass to glass by 0.6 to 1.2 V, depending on the layer, so only the mean of many is a prediction. A state's shares are as our DFT code divides it among the atoms, and another division would give other shares.", "caution": "Some of these results are doubtful; see the notes after them.", "zero_of_the_shifts": "The blank only adds HfO₂ to HfO₂, which should shift nothing, yet its vacuum step lies 0.26 ± 0.05 V from that of the stack with no layer, for an unknown cause. So the zero of these shifts is unsure by about that much, and those from the blank were mostly more negative than the measured ones.", "threshold_shift_of_all_cells_V": {"mean": -0.592, "standard_error": 0.069, "cells": 128, "mean_from_the_stack_with_no_layer": -0.327}, "r2SCAN": {"vacuum_step_hafnia_less_silica_eV": -1.142, "slab_gap_eV": 4.202, "highest_filled_state_shares": {"O": 0.94, "Si": 0.0, "Hf": 0.01, "Dy": 0.02, "Nd": 0.02}, "lowest_empty_state_shares": {"O": 0.48, "Si": 0.01, "Hf": 0.45, "Dy": 0.02, "Nd": 0.04}, "threshold_shift_V": 0.088, "largest_force_left_eV_per_angstrom": 0.068, "dopants": {"Dy": {"effective_coordination_number": 4.88, "oxygen_bond_angstrom": 2.223, "share_of_its_oxygens_on_Si": 0.31, "share_of_its_oxygens_on_Hf": 0.62}, "Nd": {"effective_coordination_number": 5.41, "oxygen_bond_angstrom": 2.401, "share_of_its_oxygens_on_Si": 0.61, "share_of_its_oxygens_on_Hf": 0.33}}, "Si_O_Si_bridges": 42, "oxygens_on_one_Si": 12, "O_O_bonds": 0}, "structure_from_the_learned_potentials": {"cell_angstrom": [10.5, 10.5, 29.0], "elements": "O Si O O O Si Si Si Si O O Si O O Si O O Si O O O Si O O O O O Si Si Si O O O O O Si O Si O Si O O O Si Si O O O Si Si O O Si O Si O O O O O O Si O O Si O O O O O O Si Hf O O Hf O Hf O Hf O O Hf O Hf O O O O O Hf Hf Hf O O Hf O O O Hf O Hf O Hf O O O O Hf Hf Hf Hf O Hf O O O Hf O O O O O Hf O Hf O O O O Hf O O O O Hf O O O O O Hf O O Dy Dy Nd Nd Nd Dy O O Nd O O O O O Dy O O O O O", "tags": "00010110100001111010110111100011010001011100000110011110100001100101011122221121112222111111222122112222111122111222211221212211111221112122221111111111111111111111", "positions_angstrom": [[9.705, 2.914, 5.086], [5.353, 4.503, 6.497], [2.316, 9.972, 5.611], [6.462, 3.481, 10.422], [0.91, 6.389, 7.426], [9.457, 6.107, 11.615], [8.772, 2.606, 15.528], [0.956, 6.766, 5.827], [2.371, 10.147, 12.673], [6.154, 0.969, 7.692], [7.594, 1.298, 5.524], [10.492, 2.656, 8.236], [0.578, 3.699, 7.141], [6.412, 6.046, 9.857], [1.804, 5.076, 11.383], [1.62, 7.538, 9.612], [2.349, 10.022, 9.778], [9.18, 1.547, 5.862], [5.401, 10.075, 9.832], [6.654, 5.392, 6.117], [2.588, 3.802, 20.361], [4.623, 1.576, 11.36], [1.204, 1.643, 8.614], [1.116, 3.584, 11.648], [2.811, 7.521, 15.801], [5.536, 8.577, 12.177], [9.091, 4.466, 11.747], [7.882, 5.614, 7.123], [3.874, 9.891, 6.147], [2.011, 6.292, 8.612], [0.576, 6.122, 11.734], [9.03, 6.63, 10.15], [5.508, 2.968, 5.98], [2.427, 8.665, 11.907], [10.183, 0.298, 5.513], [0.75, 9.684, 6.076], [4.953, 0.424, 5.444], [7.643, 7.035, 9.416], [9.308, 1.839, 7.461], [2.672, 8.522, 10.287], [10.319, 10.498, 10.127], [2.944, 5.329, 12.484], [0.666, 5.363, 5.004], [6.073, 1.426, 6.126], [3.725, 6.947, 6.309], [9.153, 5.271, 6.278], [5.13, 4.514, 8.118], [2.113, 5.1, 9.733], [10.08, 3.282, 11.182], [10.303, 4.247, 5.819], [4.221, 5.457, 5.852], [9.968, 3.339, 9.582], [1.024, 0.082, 9.034], [8.889, 9.9, 12.33], [6.328, 4.519, 9.253], [3.804, 10.355, 7.711], [9.507, 1.908, 11.801], [2.442, 7.147, 5.373], [4.506, 8.368, 6.072], [0.769, 9.697, 7.709], [0.193, 8.203, 5.61], [5.57, 8.669, 10.572], [5.391, 8.489, 14.95], [7.91, 7.113, 7.773], [4.909, 0.551, 8.661], [6.033, 1.086, 12.101], [7.689, 4.542, 8.344], [4.401, 1.714, 9.718], [3.37, 6.848, 7.906], [4.415, 3.013, 12.076], [7.079, 8.392, 10.025], [10.001, 0.315, 11.7], [0.894, 6.588, 23.557], [0.885, 2.586, 21.989], [0.893, 5.111, 22.174], [4.391, 1.334, 23.57], [7.25, 6.292, 15.856], [7.736, 0.445, 16.864], [2.643, 5.437, 23.99], [0.236, 0.159, 19.135], [2.688, 6.581, 19.301], [9.513, 4.196, 20.336], [6.141, 3.997, 22.463], [6.143, 0.186, 23.996], [0.89, 1.331, 23.569], [7.889, 10.364, 22.175], [7.608, 7.692, 18.315], [9.49, 10.332, 17.659], [1.006, 8.888, 18.144], [1.495, 1.674, 18.452], [4.421, 7.576, 19.922], [4.306, 3.055, 19.671], [7.892, 6.587, 23.56], [4.388, 7.834, 21.982], [0.891, 10.366, 22.168], [0.757, 3.298, 19.683], [2.64, 2.628, 23.944], [7.887, 2.587, 21.984], [2.672, 8.985, 20.376], [9.498, 8.164, 17.504], [6.144, 7.877, 23.937], [7.891, 1.335, 23.568], [4.392, 10.362, 22.181], [2.641, 3.995, 22.468], [7.657, 4.673, 18.575], [8.029, 2.587, 17.013], [8.031, 1.236, 14.946], [9.733, 1.801, 19.68], [6.141, 9.249, 22.465], [9.64, 9.252, 22.454], [6.181, 7.848, 16.647], [1.575, 2.77, 16.597], [4.291, 3.815, 17.867], [4.392, 6.582, 23.565], [2.635, 7.88, 23.935], [9.634, 2.631, 23.946], [7.887, 7.837, 21.975], [1.111, 7.727, 19.887], [1.105, 4.259, 18.016], [9.642, 5.442, 23.988], [4.391, 5.111, 22.174], [7.176, 1.052, 18.889], [9.642, 7.882, 23.925], [5.518, 10.389, 18.977], [4.388, 2.583, 21.985], [2.64, 9.248, 22.46], [4.976, 6.253, 17.002], [2.273, 4.348, 15.556], [0.893, 0.263, 12.556], [5.884, 9.108, 20.392], [7.876, 6.275, 19.728], [9.643, 0.187, 23.985], [6.142, 5.435, 23.988], [9.885, 6.862, 19.157], [5.931, 6.331, 20.065], [7.956, 2.896, 19.6], [2.637, 0.185, 23.989], [5.861, 10.334, 16.932], [7.891, 5.114, 22.172], [0.894, 7.836, 21.971], [6.138, 2.628, 23.939], [9.64, 3.999, 22.469], [6.153, 3.459, 20.335], [2.817, 1.641, 15.567], [9.039, 6.01, 14.826], [3.423, 3.285, 13.992], [3.751, 7.394, 13.693], [3.061, 9.664, 16.387], [7.017, 9.769, 13.492], [6.154, 4.479, 16.624], [10.263, 7.019, 16.195], [8.729, 6.79, 12.856], [6.764, 3.296, 12.651], [4.12, 1.162, 19.272], [4.612, 8.633, 18.165], [2.813, 9.652, 14.125], [8.378, 3.9, 14.678], [10.036, 9.27, 20.332], [2.824, 5.775, 17.171], [8.014, 9.01, 16.069], [4.169, 7.927, 10.138], [10.355, 2.426, 15.707], [3.427, 0.674, 12.045], [5.377, 3.833, 14.631]]}, "structure_after_r2SCAN": {"cell_angstrom": [10.5, 10.5, 29.0], "elements": "O Si O O O Si Si Si Si O O Si O O Si O O Si O O O Si O O O O O Si Si Si O O O O O Si O Si O Si O O O Si Si O O O Si Si O O Si O Si O O O O O O Si O O Si O O O O O O Si Hf O O Hf O Hf O Hf O O Hf O Hf O O O O O Hf Hf Hf O O Hf O O O Hf O Hf O Hf O O O O Hf Hf Hf Hf O Hf O O O Hf O O O O O Hf O Hf O O O O Hf O O O O Hf O O O O O Hf O O Dy Dy Nd Nd Nd Dy O O Nd O O O O O Dy O O O O O", "tags": "00010110100001111010110111100011010001011100000110011110100001100101011122221121112222111111222122112222111122111222211221212211111221112122221111111111111111111111", "positions_angstrom": [[9.705, 2.914, 5.086], [5.353, 4.503, 6.497], [2.316, 9.972, 5.611], [6.478, 3.456, 10.389], [0.91, 6.389, 7.426], [9.399, 6.196, 11.53], [8.675, 3.02, 15.273], [0.956, 6.766, 5.827], [2.266, 10.323, 12.511], [6.154, 0.969, 7.692], [7.594, 1.298, 5.524], [10.492, 2.656, 8.236], [0.578, 3.699, 7.141], [6.41, 6.04, 9.86], [1.74, 5.183, 11.38], [1.612, 7.551, 9.594], [2.295, 10.052, 9.759], [9.18, 1.547, 5.862], [5.374, 10.142, 9.89], [6.654, 5.392, 6.117], [2.422, 4.439, 20.095], [4.537, 1.755, 11.271], [1.204, 1.643, 8.614], [1.041, 3.7, 11.699], [2.673, 7.845, 15.683], [5.513, 8.653, 12.198], [9.01, 4.567, 11.649], [7.882, 5.614, 7.123], [3.874, 9.891, 6.147], [2.011, 6.292, 8.612], [0.511, 6.223, 11.692], [9.033, 6.703, 10.054], [5.508, 2.968, 5.98], [2.368, 8.773, 11.861], [10.183, 0.298, 5.513], [0.75, 9.684, 6.076], [4.953, 0.424, 5.444], [7.607, 7.061, 9.393], [9.308, 1.839, 7.461], [2.643, 8.558, 10.256], [10.21, 10.545, 10.066], [2.871, 5.519, 12.469], [0.666, 5.363, 5.004], [6.073, 1.426, 6.126], [3.725, 6.947, 6.309], [9.153, 5.271, 6.278], [5.13, 4.514, 8.118], [2.088, 5.12, 9.746], [10.023, 3.376, 11.161], [10.303, 4.247, 5.819], [4.221, 5.457, 5.852], [9.996, 3.393, 9.558], [0.964, 0.096, 9.026], [8.725, 10.029, 12.282], [6.331, 4.515, 9.248], [3.804, 10.355, 7.711], [9.407, 2.008, 11.742], [2.442, 7.147, 5.373], [4.506, 8.368, 6.072], [0.769, 9.697, 7.709], [0.193, 8.203, 5.61], [5.541, 8.713, 10.591], [5.126, 8.972, 14.944], [7.91, 7.113, 7.773], [4.909, 0.551, 8.661], [5.884, 1.252, 12.134], [7.689, 4.542, 8.344], [4.385, 1.778, 9.623], [3.37, 6.848, 7.906], [4.341, 3.217, 11.924], [7.014, 8.41, 9.989], [9.852, 0.405, 11.627], [0.742, 7.24, 23.295], [0.734, 3.238, 21.727], [0.742, 5.764, 21.911], [4.24, 1.986, 23.307], [7.002, 6.654, 15.52], [7.418, 1.009, 16.618], [2.491, 6.09, 23.727], [0.029, 0.756, 18.831], [2.588, 7.182, 19.092], [9.324, 4.844, 20.074], [5.989, 4.65, 22.201], [5.992, 0.838, 23.733], [0.738, 1.983, 23.307], [7.738, 11.017, 21.913], [7.499, 8.102, 18.045], [9.199, 10.911, 17.432], [0.84, 9.516, 17.886], [1.343, 2.26, 18.288], [4.36, 8.129, 19.694], [4.128, 3.607, 19.486], [7.74, 7.239, 23.298], [4.236, 8.487, 21.719], [0.74, 11.018, 21.905], [0.584, 3.889, 19.433], [2.488, 3.28, 23.681], [7.735, 3.24, 21.721], [2.553, 9.623, 20.108], [9.321, 8.767, 17.306], [5.992, 8.53, 23.675], [7.739, 1.988, 23.305], [4.241, 11.015, 21.918], [2.49, 4.648, 22.205], [7.511, 5.164, 18.294], [7.862, 3.095, 16.713], [7.858, 1.693, 14.668], [9.556, 2.411, 19.446], [5.99, 9.901, 22.203], [9.489, 9.904, 22.191], [6.051, 8.143, 16.493], [1.475, 3.198, 16.394], [4.111, 4.205, 17.619], [4.24, 7.234, 23.302], [2.484, 8.532, 23.672], [9.482, 3.284, 23.683], [7.736, 8.489, 21.712], [1.027, 8.374, 19.622], [0.907, 4.785, 17.736], [9.491, 6.095, 23.725], [4.239, 5.763, 21.912], [6.944, 1.646, 18.671], [9.49, 8.535, 23.662], [5.279, 11.009, 18.739], [4.236, 3.236, 21.722], [2.488, 9.901, 22.197], [4.86, 6.618, 16.954], [2.227, 4.731, 15.366], [0.764, 0.357, 12.44], [5.737, 9.727, 20.132], [7.833, 6.718, 19.498], [9.491, 0.84, 23.723], [5.99, 6.088, 23.726], [9.774, 7.473, 18.951], [5.885, 6.925, 19.879], [7.772, 3.432, 19.396], [2.485, 0.838, 23.726], [5.465, 11.236, 16.682], [7.739, 5.767, 21.91], [0.742, 8.489, 21.708], [5.987, 3.281, 23.676], [9.488, 4.652, 22.206], [5.981, 4.085, 20.086], [2.664, 1.98, 15.414], [8.907, 6.388, 14.682], [3.35, 3.59, 13.824], [3.601, 7.674, 13.654], [3.151, 10.107, 16.122], [6.848, 10.054, 13.451], [5.991, 4.824, 16.435], [9.996, 7.679, 15.936], [8.636, 6.958, 12.689], [6.708, 3.423, 12.614], [3.888, 1.714, 19.201], [4.597, 9.163, 17.906], [2.738, 9.904, 13.963], [8.328, 4.286, 14.374], [9.89, 9.907, 20.077], [2.694, 6.181, 17.032], [7.652, 9.576, 15.898], [4.146, 7.977, 10.14], [10.242, 2.816, 15.523], [3.285, 0.877, 11.878], [5.314, 4.11, 14.448]]}, "notes_on_the_results": {"known_limit": "Where our DFT code holds a lanthanide's 4f shell in the core, it uses pslibrary's PAW files with an added f projector. That projector was set by agreement with VASP, so a repeat in VASP isn't wholly independent. "}, "run_times": ["melt and quench of 2 cells with the learned potential PET-MAD, 64 runs (164 atoms): 3,372 to 6,911 s each on 4 vCPUs (AMD EPYC).", "r²SCAN relaxation in our DFT code, 128 runs (164 atoms): 130 to 1,704 s each on 16 vCPUs (AMD EPYC, Intel Xeon).", "HSE06 single point in our DFT code, 4 runs (164 atoms): 450 to 790 s each on 16 vCPUs (AMD EPYC)."]}